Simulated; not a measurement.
{"formula": "LaYIn4", "space_group": "Imm2", "property": "plasma frequency and Fermi velocity", "method": {"name": "r²SCAN", "program": "The DFT code and BoltzTraP2 26.3.1", "known_error": "In our tests on 28 metals, its plasma frequencies missed the measured ones by 13% in the median and were mostly too high, most of all in the magnets Fe and FeSn, at 1.7 and 2.6 times the measured."}, "notes": ["BoltzTraP2 interpolated the bands from 561 irreducible k-points. The sums over the Fermi surface are at 300 K, without spin–orbit coupling. The plasma frequency is Drude's, unscreened. All electrons are taken to have one mean free path λ, which isn't calculated. Correlations that make electrons heavier are left out.", "These are the figures of the magnetic order that is given, and can change much with that order."], "caution": "The crystal's structure or ground state is in some doubt; see the notes after the results.", "values": {"plasma_frequency_eV": 3.2, "rms_fermi_velocity_1e5_m_per_s": 4.37, "resistivity_times_mean_free_path_1e-16_ohm_m2": 22.9, "lowest_plasma_frequency_eV": 2.91, "highest_plasma_frequency_eV": 3.34, "resistivity_times_mean_free_path_along_best_axis_1e-16_ohm_m2": 18.9, "resistivity_times_mean_free_path_along_worst_axis_1e-16_ohm_m2": 27.6, "spin_polarisation_of_current_percent": 11}, "structure": {"cell": {"a": 4.713, "b": 7.548, "c": 9.15}, "sites": [["La", "2a", 0, 0, 0], ["Y", "2b", 0, 0.5, 0.1226], ["In", "4d", 0, 0.1975, 0.397], ["In", "4d", 0, 0.294, 0.7135]], "relaxed_in": "r²SCAN", "starting_structure": "a calculated one from the Alexandria database"}, "ground_state": {"method": "r²SCAN", "program": "dft", "energy_above_hull_meV_per_atom": 28, "magnetic_order": "ferromagnetic", "kind_of_order_is_decided_in_this_method": false}, "notes_on_the_results": {"notes": ["The plasma frequency is 3.34 eV along c, 3.32 along b and 2.91 along a, with a root mean square of 3.20.", "The resistivity times λ is 18.9 × 10⁻¹⁶ Ω m² along b, 23.8 along c and 27.6 along a, with a harmonic mean of 22.9.", "The mean plasma frequency is 2.38 eV for the majority spin and 2.13 eV for the minority spin, which add in squares. In these sums the two spins have 0.25 and 0.31 states per eV and atom, with root-mean-square velocities of 4.90 and 3.90 × 10⁵ m/s. With one relaxation time, the current's spin polarisation is 11%, in favour of the majority spin.", "The remaining notes are on the crystal's structure and ground state.", "The magnetic order is undecided, since the lowest states are too close to rank with confidence. DFT often gives a metal weak moments that the real one lacks, so this one's may not be real."]}, "run_times": {"this_property": ["r²SCAN single point with band energies, 5 runs (6 atoms, 576 k-points, spin-polarised): from 27 s (bands at 98 k-points) to 44 s (bands at 320 k-points) on 16 vCPUs (AMD EPYC), summing to 3.1 min.", "BoltzTraP2, band interpolation and Boltzmann transport, 3 runs (6 atoms, 10 bands): from 6 s (561 irreducible k-points) to 10 s (200 irreducible k-points) on 4 vCPUs (Intel Xeon), summing to 26 s.", "Together these used 51 vCPU-minutes."]}}